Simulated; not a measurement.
{"formula": "SrCa3Zn8", "space_group": "P3m1", "property": "plasma frequency and Fermi velocity", "method": {"name": "r²SCAN", "program": "The DFT code and BoltzTraP2 26.3.1", "known_error": "In our tests on 28 metals, its plasma frequencies missed the measured ones by 13% in the median and were mostly too high, most of all in the magnets Fe and FeSn, at 1.7 and 2.6 times the measured."}, "notes": ["BoltzTraP2 interpolated the bands from 2020 irreducible k-points. The sums over the Fermi surface are at 300 K, without spin–orbit coupling. The plasma frequency is Drude's, unscreened. All electrons are taken to have one mean free path λ, which isn't calculated. Correlations that make electrons heavier are left out."], "structure": {"cell": {"a": 5.614, "c": 8.852}, "sites": [["Sr", "1a", 0, 0, 0], ["Ca", "1a", 0, 0, 0.3909], ["Ca", "1b", "1/3", "2/3", 0.4993], ["Ca", "1b", "1/3", "2/3", 0.8831], ["Zn", "1c", "2/3", "1/3", 0.4403], ["Zn", "1c", "2/3", "1/3", 0.9434], ["Zn", "3d", 0.5026, 0.4974, 0.1961], ["Zn", "3d", 0.828, 0.172, 0.6891]], "relaxed_in": "r²SCAN", "starting_structure": "a calculated one from the Alexandria database"}, "values": {"plasma_frequency_eV": 4.25, "rms_fermi_velocity_1e5_m_per_s": 5.67, "resistivity_times_mean_free_path_1e-16_ohm_m2": 16.5, "lowest_plasma_frequency_eV": 3.55, "highest_plasma_frequency_eV": 4.57, "resistivity_times_mean_free_path_along_best_axis_1e-16_ohm_m2": 15.2, "resistivity_times_mean_free_path_along_worst_axis_1e-16_ohm_m2": 20.1}, "ground_state": {"method": "r²SCAN", "program": "dft", "energy_above_hull_meV_per_atom": 37, "magnetic_order": "none"}, "notes_on_the_results": {"notes": ["The plasma frequency is 4.57 eV in the ab plane and 3.55 along c, with a root mean square of 4.25. On their own k-mesh, these sums have 0.43 states per eV and atom at the Fermi level.", "The resistivity times λ is 15.2 × 10⁻¹⁶ Ω m² in the ab plane and 20.1 along c, with a harmonic mean of 16.5."]}, "run_times": {"this_property": ["r²SCAN single point with band energies, 9 runs (12 atoms, 240 k-points): from 13 s (bands at 54 k-points) to 1.7 min (bands at 2,020 k-points) on 16 vCPUs (AMD EPYC), summing to 6.5 min.", "BoltzTraP2, band interpolation and Boltzmann transport, 5 runs (12 atoms): from 6 s (7 bands, 101 irreducible k-points) to 34 s (8 bands, 2,020 irreducible k-points) on 4 vCPUs (AMD EPYC), summing to 63 s.", "Together these used 1.8 vCPU-hours."]}}